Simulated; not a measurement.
{"formula": "BiGa2SbO8", "space_group": "Cmmm", "property": "effective masses", "method": {"name": "r²SCAN without spin–orbit coupling or phonons, as the bare bands' conductivity masses, averaged over each edge's carriers at 300 K", "program": "The DFT code and BoltzTraP2 26.3.1"}, "notes": ["A carrier's mass is the harmonic mean over directions.", "The distance to the next band is the least at one k-point, among the states within 0.1 eV of the edge.", "Spin–orbit coupling on its heavy atoms can change the masses markedly."], "caution": "Some of these results are doubtful; see the notes after them.", "structure": {"cell": {"a": 6.463, "b": 6.634, "c": 6.288}, "sites": [["Bi", "2a", 0, 0, 0], ["Ga", "4l", 0, 0.5, 0.2572], ["Sb", "2d", 0, 0, 0.5], ["O", "4g", 0.3171, 0, 0], ["O", "4h", 0.305, 0, 0.5], ["O", "8n", 0, 0.1999, 0.2624]], "relaxed_in": "r²SCAN", "starting_structure": "a calculated one from the Alexandria database"}, "values": {"electron_mass_mₑ": 0.19, "electron_masses_by_direction_mₑ": {"along a": 0.16, "along c": 0.19, "along b": 0.22}, "electron_density_of_states_mass_mₑ": 0.18, "effective_density_of_conduction_states_at_300_K_per_cm3": 1.9e+18, "conduction_bottom_at": "Γ", "distance_to_the_next_conduction_band_eV": 3.83, "hole_mass_mₑ": 1.6, "hole_masses_by_direction_mₑ": {"along a": 1.2, "along b": 1.7, "along c": 2.0}, "hole_density_of_states_mass_mₑ": 1.5, "effective_density_of_valence_states_at_300_K_per_cm3": 4.7e+19, "valence_top_at": "Γ", "distance_to_the_next_valence_band_eV": 0.52}, "ground_state": {"method": "r²SCAN", "program": "dft", "energy_above_hull_meV_per_atom": 60, "magnetic_order": "none"}, "notes_on_the_results": {"notes": ["The gap of these bands, 0.58 eV, is well under HSE06's with spin–orbit coupling, 1.68, so a light band's mass is probably too light.", "The remaining notes are on the crystal's structure and ground state.", "At its size, the gap in r²SCAN is typically 20 to 40% too narrow, by our tests, and can be under half the real one."], "on_the_method": {"known_error": "These bands' gap is far from HSE06's, which our tests don't cover, and a light band's mass can then be off by a factor of two or more."}}, "run_times": {"this_property": ["r²SCAN single point with band energies, 3 runs (12 atoms, 192 k-points): from 14 s (bands at 80 k-points) to 14 s (bands at 87 k-points) on 4 vCPUs (AMD EPYC), summing to 42 s.", "r²SCAN single point with band energies, 3 runs (12 atoms, 192 k-points): from 9 s (bands at 114 k-points) to 11 s (bands at 320 k-points) on 16 vCPUs (AMD EPYC), summing to 30 s.", "BoltzTraP2, band interpolation and Boltzmann transport (12 atoms, 2 bands, 323 irreducible k-points): 22 s on 4 vCPUs (AMD EPYC).", "Together these used 12 vCPU-minutes."]}}